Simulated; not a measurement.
{"formula": "K3Dy2YO6", "space_group": "C2/m", "property": "Bader charges", "method": {"name": "r²SCAN, with Bader's analysis of the density", "program": "our DFT code", "known_error": "In our tests on ten compounds of lanthanides with 4f in the core, our DFT code's charge on the lanthanide was 0.03 to 0.08 e higher than VASP's, and no other element's differed by more."}, "notes": ["A Bader charge is not an oxidation state: in a salt it's usually smaller, and in an alloy it also counts how the atoms share the space.", "Our own script averages the atoms' charges, and gives any maximum of the density on a bond between two like atoms of a non-metal or metalloid to those atoms.", "The remaining notes are on the crystal's structure and ground state.", "Dy is calculated as trivalent, with its 4f electrons held in the core, so their moment and levels are left out. Its PAW file is pslibrary's, regenerated with an added f projector that was set by agreement with VASP.", "The gap in r²SCAN is usually too narrow, but the 4f levels that are left out, above all Pr's and Tb's, can really lie inside a wide gap, and make the real one narrower still."], "structure": {"cell": {"a": 5.982, "b": 10.362, "c": 6.507, "beta": 107.85}, "sites": [["K", "2a", 0, 0, 0], ["K", "4g", 0, 0.3332, 0], ["Dy", "4h", 0, 0.1667, 0.5], ["Y", "2d", 0, 0.5, 0.5], ["O", "4i", 0.2286, 0, 0.6863], ["O", "8j", 0.2288, 0.3332, 0.6862]], "relaxed_in": "r²SCAN", "starting_structure": "a calculated one from the Alexandria database"}, "values": {"mean_charges_e": {"K": 0.81, "Dy": 2.11, "Y": 2.16, "O": -1.47}, "mean_basin_volumes_Å3": {"K": 18.5, "Dy": 13.8, "Y": 12.7, "O": 16.0}}, "ground_state": {"method": "r²SCAN", "program": "our DFT code", "energy_above_hull_meV_per_atom": 0, "magnetic_order_without_4f_moments": "none"}, "run_times": {"this_property": ["Our DFT code, r²SCAN single point with Bader charges (12 atoms, 200 k-points): 23 s on 4 vCPUs (Intel Xeon)."]}}